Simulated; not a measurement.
{"formula": "ScMg2Cu3", "space_group": "P4/mmm", "property": "Bader charges", "method": {"name": "r²SCAN, with Bader's analysis of the density", "program": "our DFT code", "known_error": "In our tests on over 100 crystals, our DFT code's and VASP's mean charges of an element differed by 0.01 e in the median, and by about 0.3 e at most, in perchlorates, where our DFT code's match a calculation with all the electrons."}, "notes": ["A Bader charge is not an oxidation state: in a salt it's usually smaller, and in an alloy it also counts how the atoms share the space.", "Our own script averages the atoms' charges, and gives any maximum of the density on a bond between two like atoms of a non-metal or metalloid to those atoms.", "Electrons between the atoms, as in an electride, count as an atom's unless the density has a maximum there."], "structure": {"cell": {"a": 3.165, "c": 9.505}, "sites": [["Sc", "1a", 0, 0, 0], ["Mg", "2g", 0, 0, 0.3363], ["Cu", "1d", 0.5, 0.5, 0.5], ["Cu", "2h", 0.5, 0.5, 0.1717]], "relaxed_in": "r²SCAN", "starting_structure": "a calculated one from the Alexandria database"}, "values": {"mean_charges_e": {"Sc": 1.5, "Mg": 1.54, "Cu": -1.53}, "mean_basin_volumes_Å3": {"Sc": 11.3, "Mg": 6.0, "Cu": 24.0}}, "ground_state": {"method": "r²SCAN", "program": "our DFT code", "energy_above_hull_meV_per_atom": 59, "magnetic_order": "none"}, "run_times": {"this_property": ["Our DFT code, r²SCAN single point with Bader charges (6 atoms, 968 k-points): 15 s on 4 vCPUs (AMD EPYC)."]}}